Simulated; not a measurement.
{"subject": "Segregation of Mg in place of Ni to the Σ5 (310)[001] symmetric tilt boundary of NiAl (CsCl type)", "series": ["Guests in place of Ni at the Σ5 (310)[001] symmetric tilt boundary of NiAl (CsCl type), in which the guest changes", "Mg in place of Ni at the grain boundaries of NiAl (CsCl type), in which the boundary changes"], "method": "Plane-wave PAW r²SCAN, at a cutoff of 480 eV, with no spin–orbit coupling, zero-point energy or entropy. The periodic cell has 168 sites and one guest for every 0.78 nm² of the boundary, 8.6 Å from its images. Its size is fixed, and its second boundary, whose atoms are held, is 13.1 Å away. The learned potential PET-MAD proposed forms at the boundary from 33 starts. r²SCAN relaxed 4 of those forms, mostly the likeliest to be lowest. The perfect crystal, in a cell of 128 sites, was searched likewise. Throughout, the perfect crystal included, the guest replaces one Ni atom. It may prefer another sort of site, which isn't compared here. A guest beside a vacancy wasn't tried, and a large one may lie lower there. Relaxations ran to 0.015 eV/Å, looser than the program's default, on 5 k-points with a Gaussian smearing of 0.25 eV. Each energy is a single point on 28 k-points, at a smearing of 0.15 eV, with a search for lower electronic states, extrapolated to no smearing. In those the program solves a few k-points and interpolates to the rest, which isn't its default, and the search's trials take a coarser mesh. The other cells' meshes are about as dense. The other methods are such single points on r²SCAN's lowest structures, scaled to their own volume of NiAl: PBEsol (360 eV, lengths × 0.9993) and RPBE (360 eV, lengths × 1.0186). Neighbours are an element's atoms up to 1.25 times as far as its nearest. A Bader charge is left out where the program warned that the basins are ill-defined. A segregation energy is a form's energy less that of the guest's lowest form in the perfect crystal, so a negative one means that the boundary binds it. Whether the guest would dissolve or precipitate isn't tested.", "known_errors": "In our tests on 6 cases in conducting compounds, twice the area moved the lowest segregation energy by 0.03 eV on average (3% of the mean size, and at most 0.05 eV), and the change in the work of separation by 0.02 eV on average (2% of the mean size, and at most 0.03 eV). Harder searches on other potentials found a form over 0.05 eV lower, in the bulk or at the boundary, in 1 of 20 random cases, and on the faces in 1 of 20. The wider cells were of NiAl, RuAl and TiN, the searches were in those, ZrN and TaN, and neither had a silicide or an antisite.", "lab_check": "Too few measurements could be compared to pass or fail our segregation energies in conducting compounds. Against the only one, a loosely measured free energy in NiAl, r²SCAN bound the guest too strongly, by 438% of the measured size.", "clean_boundary": {"method": "r²SCAN", "crystal": "CsCl type", "sigma": 5, "disorientation_deg": 36.87, "energy_J_m2": 1.22, "excess_volume_A": 0.39, "work_of_separation_J_m2": 3.52, "roomiest_hole_radius_A": 2.18, "roomiest_hole_radius_in_the_bulk_A": 1.6, "repeat_in_coincidence_cells": 1, "found_by": "A search of 664 trials on interatomic potentials, ranked by the learned PET-MAD, varied the grains' slide, the boundary's number of atoms and its repeat, at the crystal's composition. r²SCAN relaxed the lowest candidates, and this is the lowest of those that ended soundly, or the simplest that ties with it."}, "in_the_perfect_crystal": [{"form": "in place of Ni", "r²SCAN": {"site_without_the_guest": {"neighbours": "8 Al at a mean 2.48 Å and 6 Ni at a mean 2.86 Å", "Voronoi_volume_A3": 11.7}, "guest_to_neighbours_A": {"Al": [2.61, 2.61, 2.61, 2.61, 2.61, 2.61, 2.61, 2.61], "Ni": [2.83, 2.83, 2.83, 2.83, 2.83, 2.83]}, "guest_Voronoi_volume_A3": 13.0, "largest_move_of_the_host_A": 0.13, "guest_Bader_charge_e": 1.56}}], "at_the_boundary": [{"form": "in place of Ni, 1.2 Å from the plane", "such_places_per_nm2": 7.71, "r²SCAN": {"site_without_the_guest": {"neighbours": "5 Ni at a mean 2.71 Å and 6 Al at a mean 2.48 Å", "Voronoi_volume_A3": 12.6}, "guest_off_that_site_A": 0.51, "guest_to_neighbours_A": {"Ni": [2.3, 2.73, 2.88, 2.88], "Al": [2.65, 2.65, 2.81, 2.81, 2.82, 2.82, 3.24, 3.24]}, "guest_Voronoi_volume_A3": 15.1, "largest_move_of_the_host_A": 0.39, "guest_Bader_charge_e": 1.57, "segregation_energy_eV": -1.13}}, {"form": "in place of Ni, on the plane (the roomiest site)", "such_places_per_nm2": 3.86, "r²SCAN": {"site_without_the_guest": {"neighbours": "8 Al at a mean 2.55 Å and 6 Ni at a mean 3.01 Å", "Voronoi_volume_A3": 13.4}, "guest_off_that_site_A": 0.35, "guest_to_neighbours_A": {"Al": [2.66, 2.66, 2.66, 2.66, 2.86, 2.86, 2.86, 2.86], "Ni": [2.73, 2.73, 2.85, 2.85, 3.18, 3.18]}, "guest_Voronoi_volume_A3": 15.2, "largest_move_of_the_host_A": 0.25, "segregation_energy_eV": -1.05}}, {"form": "in place of Ni, 2.0 Å from the plane", "such_places_per_nm2": 7.71, "r²SCAN": {"site_without_the_guest": {"neighbours": "8 Al at a mean 2.51 Å and 5 Ni at a mean 2.86 Å", "Voronoi_volume_A3": 12.3}, "guest_to_neighbours_A": {"Al": [2.62, 2.62, 2.65, 2.65, 2.71, 2.71, 2.74, 2.74], "Ni": [2.64, 2.81, 2.81, 3.0, 3.01]}, "guest_Voronoi_volume_A3": 14.4, "largest_move_of_the_host_A": 0.25, "segregation_energy_eV": -0.39}}, {"form": "in place of Ni, 3.0 Å from the plane (the tightest site)", "such_places_per_nm2": 7.71, "r²SCAN": {"site_without_the_guest": {"neighbours": "8 Al at a mean 2.47 Å and 6 Ni at a mean 2.89 Å", "Voronoi_volume_A3": 11.7}, "guest_to_neighbours_A": {"Al": [2.58, 2.58, 2.59, 2.59, 2.67, 2.67, 2.69, 2.69], "Ni": [2.63, 2.82, 2.82, 2.93, 2.97, 3.02]}, "guest_Voronoi_volume_A3": 13.3, "largest_move_of_the_host_A": 0.31, "segregation_energy_eV": 0.02}}], "lowest_form": {"segregation_energy_eV": {"r²SCAN": -1.13, "PBEsol": -1.16, "RPBE": -1.07}, "agreement": "The methods agree on the sign. In r²SCAN, PBEsol and RPBE the boundary binds the guest. They span 0.09 eV, or 8% of the largest."}, "cohesion": {"method": "The cell is parted at the weakest cut that was found for the clean boundary (others may be as weak) by 13 Å of vacuum, with a dipole correction, and relaxed. The change in the work of separation is the guest's energy on the faces less that in its lowest form at the boundary (Rice and Wang's measure), so a positive one strengthens it and a negative one embrittles it. This is ideal brittle parting, with no plasticity, and it matters only as far as the guest gathers there. r²SCAN relaxed 3 of the potential's forms on the faces.", "lab_check": "Too few measurements could be compared to pass or fail our changes to cohesion in conducting compounds. r²SCAN had the right sign for 0 of 2 guests that mechanical tests find to strengthen NiAl's boundaries, or for 2 of 2 with the guest left where the cut finds it. No other compound was checked.", "doubts": ["Some of these results are doubtful; see the notes after them."], "with_the_guest_in_its_lowest_form_on_or_just_under_either_face": {"form": "in place of Ni, 0.6 Å beyond the outermost plane of a face that ends in Al and Ni", "r²SCAN": {"site_without_the_guest": {"neighbours": "4 Al at a mean 2.39 Å and 4 Ni at a mean 2.79 Å"}, "guest_off_that_site_A": 0.78, "guest_to_neighbours_A": {"Ni": [2.68, 2.95, 2.95], "Al": [2.83, 2.83, 2.97, 2.97]}, "largest_move_of_the_host_A": 0.04, "guest_Bader_charge_e": 1.36, "change_in_work_function_eV": -0.38, "segregation_energy_eV": -2.86}, "change_in_work_of_separation_eV_per_guest": {"r²SCAN": -1.73, "PBEsol": -1.76, "RPBE": -1.39}, "at_this_coverage": {"r²SCAN": {"J_m2": -0.36, "percent_of_the_clean_work": -10.1}}, "agreement": "The methods agree on the sign. In r²SCAN, PBEsol and RPBE it lowers the work of separation of the boundary. They span 0.37 eV, or 21% of the largest."}, "with_the_guest_left_where_that_cut_finds_it": {"form": "in place of Ni, 0.7 Å beyond the outermost plane of a face that ends in Ni", "r²SCAN": {"site_without_the_guest": {"neighbours": "4 Al at a mean 2.38 Å and 3 Ni at a mean 2.83 Å"}, "guest_off_that_site_A": 0.72, "guest_to_neighbours_A": {"Al": [2.85, 2.85, 2.86, 2.86], "Ni": [2.92, 2.92, 3.49]}, "largest_move_of_the_host_A": 0.04, "guest_Bader_charge_e": 1.28, "change_in_work_function_eV": -0.44, "segregation_energy_eV": -2.68}, "change_in_work_of_separation_eV_per_guest": {"r²SCAN": -1.55, "PBEsol": -1.59, "RPBE": -1.25}, "at_this_coverage": {"r²SCAN": {"J_m2": -0.32, "percent_of_the_clean_work": -9.1}}, "agreement": "The methods agree on the sign. In r²SCAN, PBEsol and RPBE it lowers the work of this parting, which isn't the easiest. They span 0.34 eV, or 21% of the largest."}, "notes_on_the_results": {"doubts": ["In r²SCAN, on the faces, the cell without the guest is magnetic, which may be an artefact."]}}, "structure": {"about": "The lowest form at the boundary, relaxed in r²SCAN, in Å, from the guest outwards. The boundary is normal to z.", "cell": [[8.591, 0.0, 0.0], [0.0, 9.056, 0.0], [0.0, 0.0, 26.144]], "atoms": "Mg 0.00 0.00 0.00; Ni 0.00 0.62 2.22; Al -1.53 -1.76 -1.25; Al 1.53 -1.76 -1.25; Ni 0.00 -2.66 0.62; Al -1.45 1.07 -2.16; Al -1.46 2.25 0.87; Al 1.45 1.08 -2.16; Al 1.46 2.25 0.87; Ni 2.85 0.18 -0.38; Ni -2.85 0.18 -0.38; Ni 0.00 -0.75 -2.95; Ni 0.00 2.83 -1.24; Al -1.39 -1.43 2.55; Al 1.39 -1.43 2.55; Ni -2.81 0.46 1.99; Ni 2.81 0.46 1.99; Ni -2.85 -2.52 0.74; Ni 2.85 -2.52 0.74; Ni 0.00 -3.44 -2.23; Ni -2.86 2.82 -1.21; Ni 2.86 2.82 -1.21; Ni 2.88 -0.73 -3.01; Ni -2.88 -0.73 -3.01; Ni 0.00 3.09 2.90; Al -1.49 1.32 3.81; Al 1.50 1.32 3.81; Ni 0.00 1.97 -3.94; Ni 0.00 -0.57 4.53; Al -1.45 -4.36 -0.52; Al 1.46 -4.36 -0.52; Al -4.30 -1.65 -1.15; Al -4.29 2.11 0.80; Al -1.43 -4.16 2.04; Al 1.44 -4.16 2.04; Al -4.30 1.07 -2.12; Ni 0.00 -3.22 3.72; Al -1.43 -2.52 -4.00; Al 1.43 -2.52 -4.00; Al 1.42 0.16 -4.83; Al -1.43 0.16 -4.83; Ni -2.90 -3.47 -2.28; Ni 2.90 -3.47 -2.28; Ni -2.89 3.07 2.83; Ni 2.89 3.07 2.83; Al 1.43 3.78 -3.09; Al -1.43 3.78 -3.09; Al -4.29 -1.41 2.55; Ni 2.87 1.97 -3.96; Ni -2.87 1.97 -3.96; Ni 2.87 -0.60 4.50; Ni -2.87 -0.60 4.50; Ni -2.86 -3.18 3.70; Ni 2.86 -3.18 3.70; Al -4.29 1.27 3.72; Ni 0.00 2.18 5.55; Ni 0.00 -1.61 -5.81; Al -4.29 -4.33 -0.51; Al 1.43 -2.35 5.51; Al -1.43 -2.35 5.51; Al -4.29 -4.15 2.04; Al -1.45 4.02 4.66; Al 1.45 4.02 4.66; Al 4.30 -2.51 -4.01; Al 4.29 0.17 -4.85; Al -4.30 3.76 -3.09; Ni 0.00 -4.32 -4.92; Al 1.44 0.32 6.38; Al -1.44 0.32 6.38; Al 1.43 2.91 -5.76; Al -1.43 2.91 -5.76; Ni -2.90 2.19 5.56; Ni 2.90 2.19 5.56; Ni 2.85 -1.60 -5.79; Ni -2.86 -1.60 -5.79; Ni 0.00 1.10 -6.63; Ni 2.86 -4.33 -4.92; Ni -2.87 -4.33 -4.92; Ni 2.86 1.10 -6.63; Ni -2.86 1.10 -6.63; Al -4.30 -2.35 5.51; Ni 0.00 -1.47 7.30; Al -4.29 4.02 4.65; Al 1.43 -3.39 -6.72; Al -1.44 -3.39 -6.72; Al 4.30 0.31 6.37; Ni 0.00 -4.16 6.48; Al 1.43 -0.68 -7.57; Al -1.43 -0.68 -7.57; Al 4.29 2.91 -5.77; Ni 2.87 -1.48 7.31; Ni -2.87 -1.48 7.31; Al 1.44 3.07 7.35; Al -1.44 3.07 7.35; Ni 2.87 -4.15 6.48; Ni -2.87 -4.15 6.48; Ni 0.00 1.22 8.18; Ni 0.00 3.86 -7.57; Al 4.29 -3.38 -6.72; Al 4.29 -0.69 -7.57; Ni 2.87 1.22 8.19; Ni -2.87 1.22 8.19; Al 1.43 2.06 -8.44; Al -1.43 2.06 -8.44; Ni 0.00 -2.45 -8.55; Ni 2.86 3.86 -7.56; Ni -2.86 3.86 -7.56; Al 1.43 -3.27 8.28; Al -1.43 -3.27 8.28; Al 4.30 3.08 7.36; Al 1.43 -0.60 9.12; Al -1.43 -0.60 9.12; Ni 0.00 0.22 -9.33; Ni 2.86 -2.45 -8.55; Ni -2.87 -2.45 -8.55; Al 4.29 2.06 -8.44; Ni 2.86 0.22 -9.33; Ni -2.87 0.22 -9.33; Al 4.29 -3.27 8.28; Ni 0.00 3.95 9.15; Al 4.29 -0.60 9.12; Al 1.43 2.12 10.01; Al -1.43 2.12 10.01; Ni 2.86 3.96 9.16; Ni -2.86 3.96 9.16; Ni 0.00 -2.38 10.13; Al 1.43 -4.27 -9.38; Al -1.43 -4.27 -9.38; Al 1.43 -1.53 -10.43; Al -1.44 -1.53 -10.43; Ni 0.00 3.03 -10.28; Ni 2.86 -2.38 10.13; Ni -2.86 -2.38 10.13; Ni 0.00 0.26 10.89; Ni 2.86 3.03 -10.28; Ni -2.87 3.03 -10.28; Al 4.29 2.12 10.02; Al 1.43 1.18 -11.01; Al -1.44 1.18 -11.01; Al 4.29 -4.27 -9.38; Ni 2.86 0.25 10.89; Ni -2.87 0.25 10.89; Al 4.29 -1.53 -10.43; Ni 0.00 -3.39 -11.10; Al 1.43 -4.22 10.95; Al -1.43 -4.22 10.95; Al 4.29 1.18 -11.01; Ni 2.86 -3.39 -11.10; Ni -2.87 -3.39 -11.10; Al 1.43 -1.53 12.01; Al -1.44 -1.53 12.01; Ni 0.00 3.05 11.86; Ni 0.00 -0.52 -12.28; Al 4.29 -4.22 10.95; Ni 2.86 3.05 11.86; Ni -2.87 3.05 11.86; Ni 2.86 -0.52 -12.28; Ni -2.87 -0.52 -12.28; Al 1.43 1.18 12.59; Al -1.44 1.18 12.59; Al 4.29 -1.53 12.01; Al 1.43 3.86 -12.28; Al -1.44 3.86 -12.28; Ni 0.00 -3.39 12.68; Al 4.29 1.18 12.59; Ni 2.86 -3.39 12.68; Ni -2.87 -3.39 12.68; Al 4.29 3.86 -12.28"}, "run_times": ["relaxations with the learned potential PET-MAD, which propose the guest's sites, 3 runs (128 to 168 atoms): 39 to 186 s each on 16 vCPUs (AMD EPYC).", "r²SCAN relaxation, 8 runs (128 to 168 atoms): 86 to 493 s each on 8 vCPUs (AMD EPYC).", "r²SCAN single point, with a search for lower electronic states, in the DFT code, 8 runs (128 to 168 atoms): 30 to 69 s each on one H200.", "PBEsol stresses of the perfect crystal, for its lattice, in the DFT code (2 atoms): 5 s on 16 vCPUs (AMD EPYC).", "PBEsol single point, with a search for lower electronic states, in the DFT code, 5 runs (128 to 168 atoms): 18 to 35 s each on one H200.", "PBEsol single point, with a search for lower electronic states, in the DFT code (128 atoms): 56 s on 16 vCPUs (AMD EPYC).", "RPBE stresses of the perfect crystal, for its lattice, in the DFT code (2 atoms): 7 s on 16 vCPUs (AMD EPYC).", "RPBE single point, with a search for lower electronic states, in the DFT code, 5 runs (128 to 168 atoms): 21 to 38 s each on one H200.", "RPBE single point, with a search for lower electronic states, in the DFT code (128 atoms): 88 s on 16 vCPUs (AMD EPYC).", "r²SCAN single point, with a search for lower electronic states, in the DFT code, 2 runs (168 atoms): 44 to 107 s each on one H100.", "PBEsol single point, with a search for lower electronic states, in the DFT code (168 atoms): 21 s on one H100.", "r²SCAN relaxation, 2 runs (168 atoms): 24 to 43 s each on one H200.", "r²SCAN relaxation, 3 runs (168 atoms): 25 to 28 s each on one H100.", "RPBE single point, with a search for lower electronic states, in the DFT code (168 atoms): 36 s on one H100."]}